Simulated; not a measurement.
{"formula": "CuInSiTe4", "space_group": "I-4", "property": "spin–orbit splittings at the band edges", "method": {"name": "r²SCAN with spin–orbit coupling", "program": "dft", "known_error": "In our tests on 11 semiconductors with no atom heavier than tellurium, r²SCAN's split-off energies were typically 5% under the measured ones (in Carrier and Wei, arXiv:cond-mat/0403409), while its gaps are usually too narrow, and its spin splittings have had only one test against measurement (Sakano et al., arXiv:1205.3005)."}, "notes": ["The bands, and so the gap, were made self-consistent with spin–orbit coupling, with no atom moved.", "Coordinates of k are in the reciprocal axes of the conventional cell.", "The remaining notes are on the crystal's structure and ground state.", "r²SCAN+rVV10 puts Cu's and Ag's filled d levels too high, so such a compound's gap is typically 0.6 to 1.1 eV too narrow, and can close.", "With spin–orbit coupling a gap in r²SCAN+rVV10 is usually too narrow, so it needn't be nearer the real one than the gap without."], "values": {"r²SCAN_gap_without_the_coupling_eV": 1.26, "r²SCAN_gap_with_the_coupling_eV": 1.06, "valence_top_at": "Γ", "conduction_bottom_at": "near k = (0.01, 0.01, 0.9)", "valence_split_off_energy_eV": 0.58, "valence_spin_splitting_meV": 0, "valence_spin_splitting_coefficient_α_eV_Å": 0.07, "conduction_spin_splitting_meV": 5}, "structure": {"cell": {"a": 6.192, "c": 11.266}, "sites": [["Cu", "2a", 0, 0, 0], ["In", "2b", 0, 0, 0.5], ["Si", "2c", 0, 0.5, 0.25], ["Te", "8g", 0.2335, 0.2324, 0.1383]], "relaxed_in": "r²SCAN+rVV10", "starting_structure": "a calculated one, made by putting other elements into a structure from the Materials Project or the Crystallography Open Database and relaxing it with the learned potential PET-OMat"}, "ground_state": {"method": "r²SCAN+rVV10", "program": "dft", "energy_above_hull_meV_per_atom": 18, "magnetic_order": "none"}, "notes_on_the_results": {"notes": ["Without the coupling, the valence edge at Γ has three levels within 278 meV. With it, the second pair of levels there lies 161 meV lower than the first, and the third 706 meV lower. That fits one threefold level which the crystal field has split, with a split-off energy of 576 meV, though the levels' orbitals weren't examined.", "Without the coupling, the conduction edge isn't a threefold level that lies clear of the other bands, so it gets no split-off energy.", "Spins at the valence edge: the band's two branches lie within 1 meV of each other. Near Γ they part by 2αk, with a linear coefficient α of 0.07 eV Å across [0 0 1] and next to nothing along it. The two branches carry next to no spin.", "Spins at the conduction edge: the band's two branches lie 5.4 meV apart. The edge lies 0.060 Å⁻¹ from the zone-boundary point k = (0, 0, 1), where time reversal makes them meet, and 17 meV lower than the band there. That is more than the splitting, so the edge has been moved by something else, and no linear coefficient describes it. Close to that point the band's branches part by 2αk, with α of 0.12 eV Å across [0 0 1] and next to nothing along it, which doesn't count as the edge's."]}, "run_times": {"this_property": ["r²SCAN single point, 2 runs (7 atoms): 12 s (4×4×4 k-mesh) and 17 s (200 k-points) on 4 vCPUs (AMD EPYC).", "r²SCAN single point with band energies, 3 runs (7 atoms, 4×4×4 k-mesh): from 11 s (bands at 6 k-points) to 23 s (bands at 62 k-points) on 4 vCPUs (AMD EPYC), summing to 47 s.", "r²SCAN+SOC single point with band energies (7 atoms, 4×4×4 k-mesh, with a search for the band edges over many further k-points): 22 s on 16 vCPUs (AMD EPYC).", "Together these used 11 vCPU-minutes."]}}